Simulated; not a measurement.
{"formula": "GdPdSb2", "space_group": "P4/nmm", "property": "relaxed structure and formation energy", "method": {"name": "r²SCAN", "program": "dft", "known_error": "On compounds other than oxides and halides in our tests, it missed measured formation enthalpies by 0.06 eV per atom and volumes by 1.6% on average. Its competing phases and elements may have used one too. Put on one zero, their energies agreed within 0.13 meV per atom in nine of ten, but about one magnetic run in fifty ended in another state."}, "notes": ["A learned potential took the relaxation's first steps, and DFT finished it. No distortion of lower symmetry was looked for, except any that an order of spins or orbitals brings, so the crystal may be unstable against one.", "The values with spin–orbit coupling rest on a further run, with no atom moved and the spins started along c. All the others leave it out.", "The hull is built from a list of measured and predicted phases of these elements, in the same method. Most of those were relaxed by a learned potential and then loosely by DFT, which in a few left the potential's cell as it was.", "In our tests the cohesive energies of 22 transition metals missed by 0.4 eV per atom on average, and a compound carries its elements' errors in proportion.", "The states at the Fermi level are averaged over about 0.1 eV.", "A label such as Sb1 counts that element's sites, in the structure's order.", "Our list of phases has no other structure of this formula, so none was compared.", "r²SCAN can choose the wrong magnetic order in a metal."], "values": {"formation_energy_eV_per_atom": -0.868, "energy_above_hull_meV_per_atom": 49, "cohesive_energy_eV_per_atom": 4.17, "band_gap_eV": 0.0, "states_at_fermi_level_per_eV_per_atom": 0.54, "unenhanced_sommerfeld_coefficient_mJ_per_K2_per_mol_of_atoms": 1.27, "density_g_per_cm3": 8.82, "volume_Å3_per_atom": 23.88, "magnetic_order": "antiferromagnetic", "kind_of_order_is_decided_in_this_method": true, "net_moment_μB_per_formula_unit": 0.0, "formation_energy_with_spin_orbit_eV_per_atom": -0.865, "band_gap_with_spin_orbit_eV": 0.0, "states_at_fermi_level_with_spin_orbit_per_eV_per_atom": 0.55, "dimensions_of_bonding": 3, "is_polar": false, "nearest_neighbours_Å": {"Pd–Sb": 2.69, "Sb–Sb": 3.13, "Gd–Sb": 3.26}, "neighbours": {"Gd": "8 Sb (4 at 3.26 and 4 at 3.29 Å) and 4 Pd at 3.28 Å [distorted cuboctahedron; 1 more Sb at 3.95 Å]", "Pd": "4 Sb at 2.69 Å, 4 Pd at 3.13 Å and 4 Gd at 3.28 Å", "Sb1": "4 Sb at 3.13 Å and 4 Gd at 3.29 Å", "Sb2": "4 Pd at 2.69 Å and 4 Gd at 3.26 Å"}, "lowest_mixture_of_other_formulas": [{"formula": "PdSb2", "space_group": "Pa-3", "share_of_atoms": 0.375, "formation_energy_eV_per_atom": -0.344, "structure_is_from": "the Materials Project"}, {"formula": "GdPdSb", "space_group": "F-43m", "share_of_atoms": 0.375, "formation_energy_eV_per_atom": -1.199, "structure_is_by_analogy": true}, {"formula": "GdSb", "space_group": "Fm-3m", "share_of_atoms": 0.25, "formation_energy_eV_per_atom": -1.351, "structure_is_from": "the Materials Project"}], "energy_above_that_mixture_meV_per_atom": 49}, "structure": {"origin_choice": 2, "cell": {"a": 4.433, "c": 9.72}, "sites": [["Gd", "2c", 0.25, 0.25, 0.2494], ["Pd", "2a", 0.75, 0.25, 0], ["Sb", "2b", 0.75, 0.25, 0.5], ["Sb", "2c", 0.25, 0.25, 0.843]], "relaxed_in": "r²SCAN", "before_relaxation": {"source": "a calculated one from the Open Quantum Materials Database", "space_group": "P4/nmm", "origin_choice": 2, "cell": {"a": 4.453, "c": 9.606}, "sites": [["Gd", "2c", 0.25, 0.25, 0.246], ["Pd", "2a", 0.75, 0.25, 0], ["Sb", "2b", 0.75, 0.25, 0.5], ["Sb", "2c", 0.25, 0.25, 0.8367]]}}, "notes_on_the_results": {"notes": ["The formation energy is relative to ferromagnetic hcp Gd, fcc Pd (ferromagnetic in r²SCAN, unlike the real metal; the moments lower it by about 10 meV per atom) and rhombohedral Sb.", "The relaxed crystal is itself among the listed phases, one built by analogy with a form of TbPdSb₂."]}, "run_times": {"relaxation_and_ground_state": ["r²SCAN single point, 5 runs (8 atoms, spin-polarised): from 14 s (75 k-points) to 69 s (486 k-points) on 4 vCPUs (AMD EPYC), summing to 2.8 min.", "r²SCAN single point, 4 runs (16 atoms, 128 k-points, spin-polarised, light settings): 12 to 21 s each on 16 vCPUs (AMD EPYC), summing to 63 s.", "r²SCAN relaxation (8 atoms, 196 k-points, spin-polarised, 5 steps): 17 s on 16 vCPUs (AMD EPYC).", "r²SCAN single point with band energies (8 atoms, 486 k-points, bands at 126 k-points, spin-polarised): 30 s on 16 vCPUs (AMD EPYC).", "r²SCAN single point with density of states (8 atoms, 147 k-points, 1,176-point k-mesh for the density of states, spin-polarised): 19 s on 16 vCPUs (AMD EPYC).", "r²SCAN+SOC single point with density of states (8 atoms, 147 k-points, 1,176-point k-mesh for the density of states): 2.7 min on 16 vCPUs (AMD EPYC).", "Together these used 89 vCPU-minutes."]}}